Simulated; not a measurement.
{"series": "Responses to fields and strains: ZrO2 with 4 X on cation sites and 2 anion vacancies, in a cell of 32 formula units, as a (001) film at -2% strain", "what_changes": "the element X", "about": "These values are gathered from the members' own records, and the series may have further members that aren't given here. A pair of members is compared in the methods that have both. The methods disagree on it if two put it in opposite orders, each by more than any stated margin, and it's otherwise too close to tell if one is within that margin. Signs are counted likewise. A percentage is null where the mean size is within the margin. Agreement between methods doesn't show that they're right.", "quantities": [{"quantity": "the polar phase's static permittivity normal to the film", "methods_and_checks": ["DFT, for one domain at 0 K, from structures that the learned potential PET-MAD proposed. Each functional has its own relaxations. Against measurements, the static permittivity of stress-free cells in r²SCAN+rVV10 had errors of −31 to +145% (8 values) in HfO2 and its alloys and −11 to +27% (6 values) in ZrO2 and its alloys."], "agreement": {"margin": 0.5, "all methods": {"on_each_pair's_order": {"agree": 1, "disagree": 0}}, "r²SCAN against r²SCAN+rVV10": {"on_each_pair's_order": {"agree": 1, "disagree": 0}, "mean_difference": -12.8, "mean_absolute_difference_as_percent_of_the_mean_size": 23.0}, "PBEsol against r²SCAN+rVV10": {"on_each_pair's_order": {"agree": 1, "disagree": 0}, "mean_difference": -0.45, "mean_absolute_difference_as_percent_of_the_mean_size": 1.5}}}, {"quantity": "the polar phase's e33, in C/m²", "methods_and_checks": ["DFT, for one domain at 0 K, from structures that the learned potential PET-MAD proposed. Each functional has its own relaxations. Signs are for an axis along the polarisation, as counted from the fluorite structure. This quantity wasn't checked against measurements in HfO2 or ZrO2."]}, {"quantity": "the polar phase's d33 with its plane clamped, in pm/V", "methods_and_checks": ["DFT, for one domain at 0 K, from structures that the learned potential PET-MAD proposed. Each functional has its own relaxations. Signs are for an axis along the polarisation, as counted from the fluorite structure. This quantity wasn't checked against measurements in HfO2 or ZrO2."]}, {"quantity": "the monoclinic phase's static permittivity normal to the film, with its long axis (when stress-free) along the film's normal and its twofold axis in the film's plane", "methods_and_checks": ["DFT, for one domain at 0 K, from structures that the learned potential PET-MAD proposed. Each functional has its own relaxations. Against measurements, the static permittivity of stress-free cells in r²SCAN+rVV10 had errors of −31 to +145% (8 values) in HfO2 and its alloys and −11 to +27% (6 values) in ZrO2 and its alloys."]}, {"quantity": "the tetragonal phase's static permittivity normal to the film, with its fourfold axis along the film's normal", "methods_and_checks": ["DFT, for one domain at 0 K, from structures that the learned potential PET-MAD proposed. Each functional has its own relaxations. Against measurements, the static permittivity of stress-free cells in r²SCAN+rVV10 had errors of −31 to +145% (8 values) in HfO2 and its alloys and −11 to +27% (6 values) in ZrO2 and its alloys."], "agreement": {"margin": 0.3, "all methods": {"on_each_pair's_order": {"agree": 7, "disagree": 2, "too_close_to_tell": 1}}, "r²SCAN against r²SCAN+rVV10": {"on_each_pair's_order": {"agree": 9, "disagree": 0, "too_close_to_tell": 1}, "mean_difference": 0.68, "mean_absolute_difference_as_percent_of_the_mean_size": 2.9}, "PBEsol against r²SCAN+rVV10": {"on_each_pair's_order": {"agree": 8, "disagree": 0, "too_close_to_tell": 2}, "mean_difference": 1.82, "mean_absolute_difference_as_percent_of_the_mean_size": 7.7}, "LDA against r²SCAN+rVV10": {"on_each_pair's_order": {"agree": 7, "disagree": 1, "too_close_to_tell": 2}, "mean_difference": 1.06, "mean_absolute_difference_as_percent_of_the_mean_size": 5.3}}}]}